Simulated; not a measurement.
{"step": "a step that breaks O209–H211 and forms Si99–O209, Si131–O209 and O190–H211, which the search gave in place of Si–O + H₂O → Si–OH + H–O", "site": "one of the stack's own Si–O bonds", "place": "0.8 Å into the amorphous SiO₂ from interface 1, strained Si₀.₅Ge₀.₅(001) under SiO₂", "stack": "SiO₂ on strained Si₀.₅Ge₀.₅(001)", "model": "The clean cell has 208 atoms and is 10.9 × 10.9 Å in the plane. It repeats 18 Å of Si₀.₅Ge₀.₅ and 12 Å of amorphous SiO₂, with no vacuum. In the plane the Si₀.₅Ge₀.₅ has r²SCAN's lattice constant of Si (a = 5.444 Å). The alloy is ordered, but its atoms that bond to the film's anions are all Si, and so are those that bear H. Its band edges are those of a 16-atom cell, which in r²SCAN lay within 0.06 eV (about 10% of the gap) of the mean of six random 64-atom ones. The film is one small, fully bonded network of about 2.2 g/cm³, which stands in for the glass. The channel's atoms with one, two and three bonds to O number 2, 5 and 2 at interface 1, and 2, 5 and 0 at interface 2. The cell has the bonds of a model of SiO₂ on Si(001). That is one of 48 networks that were annealed by switching bonds under a model of springs, with six H atoms on chosen sorts of site. The learned potential PET-MAD relaxed the lowest, and r²SCAN chose among eight for a low energy, a clean gap, a small field in the channel and a usual density. The cell was aged until 47 anneals and pushes with PET-MAD proposed nothing that r²SCAN put 0.01 eV lower. r²SCAN then relaxed its atoms and its period. A real interface has many local structures, and this is only one. The disorder of so small a cell leaves a built-in field of about 0.5 V/nm in the film, in HSE06, which shifts its levels with depth.", "method": "Plane-wave PAW DFT in our DFT code, with waves that fade out about a cutoff of 510 eV and end at 561, the one k-point (¼, ¼, ¼) and 0.01 eV of Gaussian smearing. A model of springs sketched routes for this step, with its possible partners and the sides from which they meet. PET-MAD and another learned potential followed those, and proposed 6 routes. The meta-GGA r²SCAN took a single point at each one's top, and relaxed the ends of each, with all atoms free in a fixed lattice. It ran a climbing-image nudged elastic band of five inner images on 3 of them, and the one with about the lowest top is given, with a preference for the named bonds and for low ends. The screened hybrid HSE06 then relaxed that route's ends and band again. The values in the double range-separated hybrid HISS are single points on HSE06's structures. The values in r²SCAN+rVV10 and the GGA RPBE are single points on r²SCAN's structures. The periodic images of each stage's fitted dipole are removed by this study's own model of layered dielectrics. Every functional's start, top and end were solved with a search for lower electronic states. This is one step at one site of one model, and another mechanism can be lower. The energies have no vibrations, tunnelling or temperature.", "known_errors": "Against 10 measured activation energies of H₂'s reaction with dangling bonds and of the H's loss, with zero-point terms, HSE06 was 0.35 eV off on average (16% of their size). That missed our marks, but beat predicting no change between like cases. The others' mean misses were: HISS 0.36 eV (17%), r²SCAN 0.39 eV (18%). At the Si and Ge of a channel, its barriers counted from H₂ in the gas were on average 0.33 eV too low (21%), and its energies to free an H atom 0.48 eV too high (18%). Some of the measured barriers count from H₂ dissolved in the oxide, which could move that first error by 0.1 eV (6%) either way. Those are all in Si, SiGe, SiC or SiO₂, and no other material's, passivant's or step's energy was checked. In 162 cases drawn at random, a wider search from another seed found a top over 0.1 eV lower in r²SCAN for 11, by up to 1.05 eV (65% of its barrier). In 124 cases, VASP's r²SCAN barrier on the same structures differed by 0.01 eV on average (0.9%).", "notes": ["The path was begun for the named step, so a more direct one between these ends can be much lower.", "In HSE06 and r²SCAN the step between the relaxed ends differs from its name, as Si131–O190 is bonded at both ends and Si99–O209 also forms."], "conventions": "The reaction energy is the end's less the start's. Each is this route's own local minimum, with the reactants or the products side by side, and their lowest form can lie well under it. Atoms keep their numbers in the clean stack, but for added ones and the site's own H, which follow those, and z runs across the layers. Each near atom is given in one periodic image, so a bond may cross the cell's edge. An IAO charge is an atom's charge in our DFT code's intrinsic atomic orbitals.", "bonds_in_HSE06": {"broken": ["O209–H211"], "formed": ["Si99–O209", "Si131–O209", "O190–H211"]}, "barrier_eV": {"HSE06": 2.18, "HISS": 2.33, "r²SCAN": 2.17, "r²SCAN+rVV10": 2.16, "RPBE": 2.09}, "reverse_barrier_eV": {"HSE06": 0.85, "HISS": 0.87, "r²SCAN": 0.82, "r²SCAN+rVV10": 0.83, "RPBE": 0.74}, "reaction_energy_eV": {"HSE06": 1.32, "HISS": 1.46, "r²SCAN": 1.35, "r²SCAN+rVV10": 1.33, "RPBE": 1.35}, "eV over the neutral site alone and H₂O in the gas": {"start": {"HSE06": -0.06, "HISS": -0.13, "r²SCAN": -0.28, "r²SCAN+rVV10": -0.49, "RPBE": 0.36}, "top": {"HSE06": 2.12, "HISS": 2.2, "r²SCAN": 1.89, "r²SCAN+rVV10": 1.67, "RPBE": 2.45}, "end": {"HSE06": 1.27, "HISS": 1.33, "r²SCAN": 1.07, "r²SCAN+rVV10": 0.84, "RPBE": 1.71}}, "agreement_of_the_functionals": {"spread_of_the_barrier": "0.24 eV, or 11% of HSE06's barrier", "all_give_the_reaction_energy_one_sign": true}, "paths": {"HSE06": {"distance_along_it_angstrom": [0.0, 1.09, 2.51, 3.74, 5.41, 6.87, 8.29], "uncorrected_energy_eV": [0.0, 0.12, 0.66, 2.18, 1.87, 1.64, 1.32], "lengths_angstrom": {"Si99–O209": [4.11, 3.68, 3.25, 3.2, 2.81, 2.26, 1.87], "Si131–O190": [1.61, 1.62, 1.63, 1.82, 1.93, 1.92, 1.91], "Si131–O209": [3.71, 3.38, 2.51, 1.83, 1.72, 1.71, 1.73], "O190–H211": [2.42, 2.13, 2.04, 1.05, 0.97, 0.96, 0.97], "O209–H211": [0.96, 0.96, 0.96, 1.42, 2.5, 3.07, 3.06]}}, "r²SCAN": {"distance_along_it_angstrom": [0.0, 1.29, 2.52, 3.78, 5.44, 6.84, 8.35], "uncorrected_energy_eV": [0.0, 0.18, 0.64, 2.17, 1.84, 1.66, 1.36], "lengths_angstrom": {"Si99–O209": [4.12, 3.58, 3.24, 3.19, 2.81, 2.35, 1.88], "Si131–O190": [1.62, 1.62, 1.63, 1.82, 1.93, 1.91, 1.91], "Si131–O209": [3.71, 3.26, 2.52, 1.84, 1.72, 1.72, 1.74], "O190–H211": [2.42, 2.13, 2.07, 1.06, 0.97, 0.97, 0.97], "O209–H211": [0.96, 0.96, 0.96, 1.43, 2.51, 3.1, 3.06]}}}, "hydrogen's_vibrations_in_r²SCAN": {"moving_atoms_with_all_others_held": ["H211"], "harmonic_modes_per_cm": {"start": [331, 1159, 3683], "top": [527, 1313, 2296], "end": [518, 991, 3568]}, "note": "The top's unstable mode needs atoms that are held here, so it isn't among these, and the top's zero-point term keeps a mode too many.", "zero_point_energy_to_add_eV": {"barrier": {"H": -0.064, "D": -0.045}, "reverse_barrier": {"H": -0.058, "D": -0.041}, "reaction_energy": {"H": -0.006, "D": -0.004}}}, "rates": {"about": "Estimates as (kT/h) exp(−barrier/kT), with any zero-point term above, and with no entropy or tunnelling. They are for atoms that already lie as at that end, so the supply of a reactant isn't in them. A barrier under 0.15 eV has none, nor has a path with no top between its ends, or an end that is held or that lies over a dip. The isotope ratio is from the harmonic partition functions of the modes above. An error of 0.1 eV is a factor of 18 at 125 °C, and of 6 at 400 °C.", "forward at 125 °C": {"log10_per_second": {"HSE06": -13.9, "HISS": -15.8, "r²SCAN": -13.7, "r²SCAN+rVV10": -13.6, "RPBE": -12.7}, "spread_in_decades": 3.1, "rate_over_that_with_D_for_every_moving_H": 1.9}, "forward at 400 °C": {"log10_per_second": {"HSE06": -2.7, "HISS": -3.8, "r²SCAN": -2.6, "r²SCAN+rVV10": -2.5, "RPBE": -2.0}, "spread_in_decades": 1.8, "rate_over_that_with_D_for_every_moving_H": 1.4}, "reverse at 125 °C": {"log10_per_second": {"HSE06": 2.9, "HISS": 2.6, "r²SCAN": 3.3, "r²SCAN+rVV10": 3.1, "RPBE": 4.3}, "spread_in_decades": 1.7, "rate_over_that_with_D_for_every_moving_H": 1.7}, "reverse at 400 °C": {"log10_per_second": {"HSE06": 7.2, "HISS": 7.1, "r²SCAN": 7.4, "r²SCAN+rVV10": 7.4, "RPBE": 8.0}, "spread_in_decades": 0.9, "rate_over_that_with_D_for_every_moving_H": 1.4}}, "electrons_in_HSE06": {"gap of Si₀.₅Ge₀.₅, eV": 0.74, "start": {"iao_charges": {"O209": -0.78, "H210": 0.4, "H211": 0.39, "Si131": 1.82, "O190": -0.9}}, "top": {"iao_charges": {"O209": -0.86, "H210": 0.39, "H211": 0.41, "Si131": 1.77, "O190": -0.77}}, "end": {"iao_charges": {"O209": -0.75, "H210": 0.37, "H211": 0.42, "Si131": 1.78, "O190": -0.76}}}, "ends_in_HSE06": {"start": [{"atom": "O209", "bonds_angstrom": {"H211": 0.96, "H210": 0.962}, "bond_angles_degrees": [105.5]}, {"atom": "H210", "bonds_angstrom": {"O209": 0.962}}, {"atom": "H211", "bonds_angstrom": {"O209": 0.96}}, {"atom": "Si131", "bonds_angstrom": {"O190": 1.614, "O196": 1.618, "O191": 1.623, "O204": 1.625}, "bond_angles_degrees": [105.1, 106.4, 109.4, 110.8, 112.3, 112.5]}, {"atom": "O190", "bonds_angstrom": {"Si131": 1.614, "Si99": 1.636}, "bond_angles_degrees": [147.2]}], "end": [{"atom": "O209", "bonds_angstrom": {"H210": 0.971, "Si131": 1.731, "Si99": 1.874}, "bond_angles_degrees": [110.1, 124.3, 125.1]}, {"atom": "H210", "bonds_angstrom": {"O209": 0.971}}, {"atom": "H211", "bonds_angstrom": {"O190": 0.965}}, {"atom": "Si131", "bonds_angstrom": {"O204": 1.631, "O191": 1.644, "O196": 1.691, "O209": 1.731, "O190": 1.912}}, {"atom": "O190", "bonds_angstrom": {"H211": 0.965, "Si99": 1.766, "Si131": 1.912}, "bond_angles_degrees": [106.9, 126.0, 126.4]}]}, "near_atoms_in_HSE06_angstrom": {"start": {"H211": [0.53, 1.0, 1.1], "O190": [-0.7, -0.46, -0.4], "O209": [1.11, 1.77, 1.04], "Si131": [-2.07, 0.0, 0.3], "Si99": [0.03, -1.08, -1.73], "H210": [0.59, 2.5, 1.38], "O204": [-1.64, 0.53, 1.78], "O208": [1.27, -2.02, -1.21], "O200": [3.08, -0.16, 0.98], "O183": [1.31, -0.4, 2.9], "O191": [-3.1, -1.25, 0.36], "O196": [-2.7, 1.28, -0.47], "Si92": [1.02, 0.51, -3.14], "Si100": [2.21, 1.96, -1.77], "H106": [1.31, 3.01, -1.24], "Si105": [3.53, 0.92, -0.18], "Si117": [2.84, 0.01, 2.57], "Si134": [-1.82, 1.8, 2.76], "O192": [-1.14, 3.16, 2.15], "O166": [-0.18, -2.66, 2.82], "Si126": [0.57, -1.57, 3.74], "Ge91": [-1.55, -2.27, -3.04], "Si104": [-3.27, 2.09, -1.78], "O206": [3.26, 1.52, 3.02], "O174": [4.14, 2.21, 0.65], "Si89": [-1.75, 3.06, -3.26], "O107": [-0.75, 4.11, -2.5], "Si125": [-4.69, -1.64, 0.55], "Si83": [-0.33, 1.79, -4.55], "Si138": [-1.79, 4.53, 1.54], "Si135": [3.83, 2.76, 2.15], "Si124": [-0.01, -4.28, 2.98], "O172": [2.8, 3.99, 2.23], "Si96": [-4.44, 0.56, -3.05], "O177": [-1.14, -5.01, 2.1]}, "top, those over 0.1 Å from the start": {"H211": [0.0, 0.0, 0.0], "O190": [-0.58, -0.84, -0.26], "O209": [-0.54, 1.31, 0.02], "Si131": [-1.95, 0.19, 0.36], "Si99": [0.05, -1.27, -1.79], "H210": [-0.46, 2.09, 0.57], "O204": [-1.84, 0.45, 1.98], "O208": [1.33, -2.14, -1.3], "O200": [2.95, -0.12, 0.92], "O191": [-2.97, -1.19, 0.35], "O196": [-2.97, 1.2, -0.43], "H106": [1.34, 2.94, -1.1], "Si134": [-1.81, 1.78, 2.89], "O206": [3.14, 1.55, 2.93], "Si125": [-4.52, -1.61, 0.56], "O172": [2.87, 4.04, 2.17], "O177": [-1.08, -5.09, 2.14]}, "end, those over 0.1 Å from the start": {"H211": [-0.36, -1.84, 0.74], "O190": [-0.61, -1.18, 0.08], "O209": [-1.15, 0.35, -1.24], "Si131": [-2.05, 0.07, 0.22], "Si99": [-0.01, -1.09, -1.58], "H210": [-1.31, 1.09, -1.84], "O204": [-1.48, 0.61, 1.65], "O200": [2.96, -0.11, 0.95], "O196": [-3.05, 1.37, -0.21], "Si92": [1.05, 0.4, -3.12], "H106": [1.22, 2.84, -1.11], "Si134": [-1.68, 1.83, 2.69], "O192": [-1.03, 3.22, 2.17], "O166": [-0.1, -2.62, 2.69], "Si104": [-3.4, 2.12, -1.62], "Si89": [-1.8, 3.01, -3.17], "O172": [2.9, 4.03, 2.18], "O177": [-1.1, -4.96, 2.0]}}, "other_routes_in_r²SCAN": ["Its top lies 0.02 eV under the given one's, and in it Si99–O209 also forms.", "It came to the given one's energies again."], "run_times": ["r²SCAN relaxation in our DFT code (208 atoms): 57 s on 16 vCPUs (AMD EPYC).", "r²SCAN single point with a search for lower states in our DFT code, 4 runs (208 to 211 atoms): 106 to 126 s each on 16 vCPUs (AMD EPYC).", "sketches of the reaction's routes from a model of springs: 5 s on 2 vCPUs (AMD EPYC).", "searches for saddles and their ends with a learned potential, and not DFT (211 atoms): 24 s on one shared H100.", "r²SCAN single point in our DFT code, 6 runs (211 atoms): 41 to 97 s each on 16 vCPUs (AMD EPYC, AMD EPYC 9755, Intel Xeon, Intel Xeon 6975P-C).", "r²SCAN relaxation of a reaction's end in our DFT code, 12 runs (211 atoms): 62 to 186 s each on 16 vCPUs (AMD EPYC, AMD EPYC 9755, Intel Xeon, Intel Xeon 6975P-C).", "search of the reaction's routes with the learned potential PET-MAD (211 atoms): 1,088 s on 16 vCPUs (AMD EPYC).", "r²SCAN elastic band in our DFT code, 3 runs (211 atoms): 1,161 to 2,411 s each on 16 vCPUs (Intel Xeon).", "HSE06 relaxation in our DFT code (208 atoms): 292 s on 16 vCPUs (AMD EPYC).", "HSE06 single point with a search for lower states in our DFT code (208 atoms): 31 s on one H200.", "HSE06 relaxation of a reaction's end in our DFT code, 2 runs (211 atoms): 276 to 278 s each on 16 vCPUs (AMD EPYC).", "HSE06 elastic band in our DFT code (211 atoms): 112 s on one H100.", "HSE06 single point with a search for lower states in our DFT code, 3 runs (211 atoms): 33 to 34 s each on one H100.", "HISS single point with a search for lower states in our DFT code, 4 runs (208 to 211 atoms): 47 to 64 s each on one H100.", "RPBE single point with a search for lower states in our DFT code, 4 runs (208 to 211 atoms): 75 to 88 s each on 16 vCPUs (AMD EPYC).", "r²SCAN+rVV10 single point with a search for lower states in our DFT code, 4 runs (208 to 211 atoms): 103 to 235 s each on 16 vCPUs (AMD EPYC, Intel Xeon).", "r²SCAN displacements of hydrogen in our DFT code, 3 runs (211 atoms): 201 to 414 s each on 16 vCPUs (Intel Xeon, Intel Xeon 6975P-C)."]}